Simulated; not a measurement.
{"formula": "Ga2AlSn", "space_group": "R-3m", "property": "Mössbauer parameters", "of": {"nucleus": "119Sn"}, "method": {"name": "r²SCAN", "program": "dft", "known_error": "In our tests its isomer shifts missed 27 measured ones by 0.12 mm/s on average, and its splittings were typically a quarter off, and too large for tin(II)."}, "notes": ["The parameters are for atoms at rest. Velocities are for the γ ray of 23.87 keV. The splitting has the sign of eQVzz, for the excited level's tabulated quadrupole moment Q of −132 mb (Stone, IAEA, INDC(NDS)-0833, 2021).", "The isomer shift is against CaSnO₃ or SnO₂, from the density at the nucleus by a straight line that is fitted to the measured shifts of 27 sites. How well it ranks similar crystals hasn't been tested.", "Spin–orbit coupling is left out, which can move the gradients at and beside Sn. In our tests it moved some heavy elements' by next to nothing, and Bi's in Bi₂Se₃ by over half.", "The remaining notes are on the crystal's structure and ground state.", "r²SCAN puts grey tin, the reference for Sn, about 0.1 eV per atom too far below white tin, the metal (against the real difference in Mehl et al., arXiv:2010.07168). So a metal's formation energy can be about 0.1 eV too high for each Sn atom, as our fit to measured intermetallics also finds, with a wide scatter. That changes its energy above the hull only where elemental Sn is a competing phase."], "structure": {"cell": {"a": 3.089, "c": 29.177}, "sites": [["Ga", "6c", 0, 0, 0.4042], ["Al", "3a", 0, 0, 0], ["Sn", "3b", 0, 0, 0.5]], "relaxed_in": "r²SCAN", "starting_structure": "a calculated one from the Alexandria database"}, "values": {"sites": {"Sn": {"isomer_shift_mm_per_s": 2.42, "quadrupole_splitting_mm_per_s": 0.64, "Vzz_1e21_V_per_m2": -7.72, "asymmetry": 0, "Vzz_axis": "along c (towards a neighbouring Ga)"}}}, "ground_state": {"method": "r²SCAN", "program": "dft", "energy_above_hull_meV_per_atom": 130, "magnetic_order": "none"}, "notes_on_the_results": {"notes": ["By Löwdin's projections, Sn's valence shell holds 1.45 s and 2.40 p electrons, of which the p orbital along the axis of Vzz holds 0.85 electrons, and the two across it 0.77 each on average. These counts move charge from anions to cations, so they compare only between sites with like neighbours, and to about 0.03 electron. In our tests an imbalance of under 0.2 electron followed the gradient poorly. In a few test crystals an s electron was worth about +3.6 mm/s of shift, and a p electron −0.4.", "The remaining notes are on the crystal's structure and ground state.", "The crystal's relaxation began in space group C2/m with 4 atoms in the primitive cell, and ended within 0.03 Å of the higher symmetry of space group R-3m."]}, "run_times": {"this_property": ["r²SCAN single point with electric field gradients (4 atoms, 13,456 k-points): 20 s on 16 vCPUs (AMD EPYC).", "r²SCAN single point with electric field gradients (4 atoms, 5,292 k-points): 24 s on 4 vCPUs (AMD EPYC).", "r²SCAN single point (4 atoms, 3,125 k-points): 18 s on 4 vCPUs (AMD EPYC).", "Together these used 8.1 vCPU-minutes."]}}